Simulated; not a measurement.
{"formula": "Sr2ZnPN", "space_group": "P2_1/m", "property": "Seebeck coefficient against doping and temperature", "of": {"carriers": "electrons"}, "method": {"name": "Boltzmann equation at a constant relaxation time, on HSE06's bands with spin–orbit coupling, as our own script fitted them to its levels and r²SCAN's", "program": "The DFT code and BoltzTraP2 26.3.1", "known_error": "In our only tests with gaps over 1 eV in r²SCAN, on three oxides and TiCoSb, whose gaps reach 2.2 eV, it fell short of all 14 measured coefficients, typically by a third."}, "notes": ["BoltzTraP2 interpolated the bands from 729 k-points that symmetry leaves distinct, and misses further points near the edges by about 1 meV.", "Each mass is that of one parabolic band with as many electrons and the same conductivity or Seebeck coefficient.", "The values without an axis are for grains of all orientations side by side. In so low a symmetry the axes are the conductivity's principal ones, which are found anew at each doping and temperature.", "While one sign of carrier conducts, the coefficient depends on how the relaxation time changes with energy, and not on its length. The second set of values has scattering in proportion to the density of states, which in doped crystals missed measurements by more, nearly always falling short, and sometimes had the wrong sign.", "The highest power factor is sought among the dopings of 10¹⁷ to 10²¹ per cm³ that give the coefficient the carriers' own sign, and leave the Fermi level within 0.5 eV of the gap.", "Doping only moves the Fermi level in the static crystal's bands, which is crude at 10²¹ per cm³. Phonon drag and polarons are left out, and whether the crystal can be so doped or so heated isn't calculated.", "The remaining notes are on the crystal's structure and ground state.", "The gap in r²SCAN is typically 20 to 30% too narrow, by our tests."], "caution": "Some of these results are doubtful; see the notes after them.", "values": {"net_doping_per_cm3": [1e+18, 1e+19, 1e+20, 1e+21], "seebeck_coefficient_microvolt_per_K": {"300 K": [-591, -393, -202, -54], "600 K": [-671, -472, -276, -99], "900 K": [-715, -517, -320, -133]}, "seebeck_coefficient_with_scattering_by_density_of_states_microvolt_per_K": {"300 K": [-540, -344, -164, -28], "600 K": [-627, -430, -235, -61], "900 K": [-672, -474, -277, -93]}, "seebeck_coefficient_by_axis_microvolt_per_K": {"best conducting": {"300 K": [-588, -391, -200, -48], "600 K": [-663, -464, -268, -116], "900 K": [-733, -535, -338, -154]}, "second": {"300 K": [-599, -401, -208, -62], "600 K": [-682, -484, -288, -84], "900 K": [-700, -501, -304, -110]}, "third": {"300 K": [-576, -379, -191, -53], "600 K": [-662, -464, -268, -90], "900 K": [-705, -507, -310, -122]}}, "conductivity_over_relaxation_time_1e18_per_ohm_m_s": {"300 K": [0.033, 0.33, 3.3, 28], "600 K": [0.03, 0.3, 3.0, 26], "900 K": [0.027, 0.27, 2.7, 24]}, "conductivity_over_relaxation_time_by_axis_1e18_per_ohm_m_s": {"best conducting": {"300 K": [0.046, 0.46, 4.5, 37], "600 K": [0.041, 0.41, 4.0, 36], "900 K": [0.036, 0.36, 3.6, 35]}, "second": {"300 K": [0.039, 0.39, 3.9, 37], "600 K": [0.038, 0.38, 3.8, 33], "900 K": [0.035, 0.35, 3.4, 28]}, "third": {"300 K": [0.015, 0.15, 1.4, 11], "600 K": [0.013, 0.13, 1.2, 10], "900 K": [0.011, 0.11, 1.1, 9.0]}}, "undoped_seebeck_coefficient_microvolt_per_K": {"900 K": 416}, "undoped_seebeck_coefficient_with_scattering_by_density_of_states_microvolt_per_K": {"900 K": 812}, "undoped_seebeck_coefficient_by_axis_microvolt_per_K": {"best conducting": {"900 K": 688}, "second": {"900 K": -413}, "third": {"900 K": -338}}, "undoped_conductivity_over_relaxation_time_1e18_per_ohm_m_s": {"900 K": 0.00038}, "undoped_conductivity_over_relaxation_time_by_axis_1e18_per_ohm_m_s": {"best conducting": {"900 K": 0.00085}, "second": {"900 K": 0.00019}, "third": {"900 K": 9.7e-05}}, "undoped_carriers_of_each_sign_per_cm3": {"900 K": 4100000000000000.0}, "fermi_level_above_the_conduction_band_bottom_eV": {"300 K": [-0.11, -0.05, 0.02, 0.16], "600 K": [-0.28, -0.16, -0.03, 0.15], "900 K": [-0.47, -0.29, -0.11, 0.12]}, "conductivity_mass_in_electron_masses": {"300 K": [0.84, 0.85, 0.86, 0.99], "600 K": [0.92, 0.93, 0.94, 1.1], "900 K": [1.0, 1.0, 1.0, 1.2]}, "seebeck_mass_in_electron_masses": {"300 K": [2.1, 2.1, 2.1, 1.8], "600 K": [2.0, 2.0, 2.0, 1.8], "900 K": [1.9, 1.9, 1.8, 1.7]}, "highest_power_factor_over_relaxation_time_1e10_W_per_m_K2_s": {"300 K": 14, "600 K": 31, "900 K": 45}, "doping_at_that_power_factor_per_cm3": {"300 K": 2e+20, "600 K": 4e+20, "900 K": 6e+20}, "seebeck_coefficient_at_that_power_factor_microvolt_per_K": {"300 K": -155, "600 K": -162, "900 K": -171}, "gap_of_these_bands_eV": 1.69}, "structure": {"cell": {"a": 6.794, "b": 3.947, "c": 8.505, "beta": 108}, "sites": [["Sr", "2e", 0.1826, 0.25, 0.3794], ["Sr", "2e", 0.2042, 0.25, 0.966], ["Zn", "2e", 0.5281, 0.25, 0.7475], ["P", "2e", 0.6753, 0.25, 0.3003], ["N", "2e", 0.824, 0.25, 0.8264]], "relaxed_in": "r²SCAN", "starting_structure": "a calculated one from the Alexandria database"}, "ground_state": {"method": "r²SCAN", "program": "dft", "energy_above_hull_meV_per_atom": 0, "magnetic_order": "none"}, "notes_on_the_results": {"notes": ["The bands are r²SCAN's, corrected by a fit to HSE06's own levels at 55 k-points. Near the edges the fit misses a point that is left out of it by about 5 meV, on average.", "The bands have a gap of 1.69 eV, against a gap of 1.19 eV in r²SCAN with spin–orbit coupling.", "Within 0.3 eV of their bottom, the conduction bands have minima at a point near k = (0.33, 0.5, −0.29) (2 valleys, shared by 2 bands) and at Γ (one valley, 0.28 eV higher). Here k is in the reciprocal axes of the conventional cell. Valleys with a barrier of under 15 meV between them count as one.", "The undoped values hang on the gap, and the coefficient above all on the assumption that electrons and holes have the same relaxation time. At 900 K they hold only for a perfect crystal, since a real one's defects can outnumber so few carriers. At 900 K the coefficient can be tens of μV/K off, since the sums count no state over 18 kT from the Fermi level. At 300 and 600 K the gap is too wide for the sums to give them."]}, "run_times": {"this_property": ["r²SCAN+SOC single point with band energies, 11 runs (10 atoms, 48 k-points): from 8 s (bands at 8 k-points) to 43 s (bands at 90 k-points) on 16 vCPUs (AMD EPYC), summing to 3.9 min.", "Gaussian-process model of a hybrid's correction to the bands, 3 runs: 2 s each on 4 vCPUs (Intel Xeon), summing to 6 s.", "HSE06+SOC single point with band energies, 2 runs (10 atoms, 18 k-points, light settings): 83 s (bands at 20 k-points) and 91 s (bands at 27 k-points) on 16 vCPUs (AMD EPYC).", "BoltzTraP2, band interpolation and Boltzmann transport (10 atoms, 9 bands, 729 irreducible k-points): 25 s on 4 vCPUs (Intel Xeon).", "BoltzTraP2, band interpolation and search for valleys (10 atoms, 9 bands, 729 irreducible k-points): 19 s on 4 vCPUs (Intel Xeon).", "Together these used 1.9 vCPU-hours."]}}